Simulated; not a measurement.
{"formula": "Rb2TlPa3Se8", "space_group": "Cm", "property": "magnetic ground state among collinear orders", "method": {"name": "r²SCAN+rVV10", "program": "dft", "known_error": "On compounds of Ce, Yb and the actinides in our tests, it told rightly whether a magnet has a net moment or is an antiferromagnet in 29 of 41, and gave moments to 30 of 43 that have no magnetic order. Its competing phases and elements may have used any of our builds. Put on one zero, their energies agreed within 0.13 meV per atom in nine of ten, but about one magnetic run in fifty ended in another state."}, "notes": ["The moments are spins alone, and a site's is that within a sphere whose radius is about 0.4 of its atom's shortest bond.", "A label such as Pa2 counts that element's sites, in the structure's order.", "The values with spin–orbit coupling rest on a further run, with no atom moved and the spins started along c. All the others leave it out.", "Few compounds of Pa have been made, so a missing competing phase is likelier than usual.", "A partly filled 5f shell has several states in r²SCAN, and a calculation can end in one that is up to 0.1 eV per atom above the lowest, with another gap and another ranking of the magnetic orders. An order of the 5f electrons can distort a crystal far more here than it really does: in our tests it strained a cubic one by 3.5%.", "The moments on protactinium are the spins alone, without the orbital moment, which opposes the spin and is usually as large or larger. The real moments on protactinium, and their order, may be quite different, or they may vanish.", "r²SCAN+rVV10 can give a metal moments that are too large, or that the real one lacks, and can choose the wrong order."], "caution": "Some of these results are doubtful; see the notes after them.", "values": {"magnetic_order": "antiferromagnetic", "kind_of_order_is_decided_in_this_method": false, "net_moment_μB_per_formula_unit": 0.0, "site_moments_μB": {"Pa2": [0.52, -0.52], "Pa1": [0.87, -0.87]}, "with_spin_orbit": {"sizes_of_spin_moments_μB": {"Pa": {"from": 0.45, "to": 0.74}}}, "without_it_on_the_same_k_points": {"sizes_of_spin_moments_μB": {"Pa": {"from": 0.53, "to": 0.86}}}}, "structure": {"cell": {"a": 14.881, "b": 8.241, "c": 8.52, "beta": 110.49}, "sites": [["Rb", "2a", 0, 0, 0], ["Rb", "2a", 0.3386, 0, 0.0356], ["Tl", "2a", 0.5367, 0, 0.8756], ["Pa", "2a", 0.9362, 0, 0.4819], ["Pa", "4b", 0.1892, 0.25, 0.4949], ["Se", "2a", 0.1382, 0, 0.6905], ["Se", "2a", 0.219, 0, 0.301], ["Se", "2a", 0.6755, 0, 0.7083], ["Se", "2a", 0.7323, 0, 0.2952], ["Se", "4b", 0.3872, 0.2527, 0.6742], ["Se", "4b", 0.4943, 0.2523, 0.3108]], "relaxed_in": "r²SCAN+rVV10", "starting_structure": "a calculated one from the Alexandria database"}, "ground_state": {"method": "r²SCAN+rVV10", "program": "dft", "energy_above_hull_meV_per_atom": 105}, "notes_on_the_results": {"notes": ["By their coarse meshes of k-points, the list's energies can be several meV off.", "The runs in the list of orders had another structure, spin state or filling of the orbitals than the ground state, so their energies don't measure the coupling of its spins.", "The crystal's relaxation began in space group R3m with 14 atoms in the primitive cell, and didn't keep that symmetry.", "The magnetic order is undecided, since the lowest states are too close to rank with confidence. One of them has a net moment of 2.0 μB per formula unit, and the values are for another. Spins are parallel out to 4.12 Å, and opposed in half of the Pa1–Pa2 pairs at 4.25 Å.", "This is the lowest state found from 13 collinear starts. The list's distances and energies, per Pa, are from rougher runs with fewer k-points, on one structure from earlier in the search, far from the final one. With the two compared states relaxed and with the full k-points, this state lies 2.1 meV per Pa below parallel spins. The list leaves out further states, from +0.1 up.", "Parallel spins gain 39 meV per Pa by a distortion that changes the crystal's symmetry, to which an opposed order led, and the comparison allows for that. Much of that gain may come from another filling of the f orbitals, and not from the atoms' moves.", "The ground state's Fermi level lies about 0.3 eV above a gap of about 1.1 eV, with 4 electrons between them for every 28 atoms. r²SCAN puts the filled 5f levels of protactinium too high and the empty ones too low, which can close a gap."]}}